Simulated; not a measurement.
{"formula": "CaAgVO4", "space_group": "Pnma", "property": "surface energy and band edges", "of": {"face": "(0 1 0)", "termination": "O, with CaAgVO2 at 1.42 Å beneath it as cut"}, "method": {"name": "r²SCAN on a slab, with HSE06 for the band edges that are marked so", "program": "dft", "known_error": "In our tests on ten faces, ionisation energies were on average 0.4 eV off in HSE06 and 0.8 in r²SCAN, and up to 1.1 and 1.7 too low (MgO), and seven faces' affinities 0.3 and 0.4 eV off on average, and up to 0.9 and 1.2; the surface energy is untested."}, "notes": ["The cut parts a slightly buckled plane of atoms, and a face that ends in the whole plane can have very different values.", "The slab is bare and stoichiometric. A learned potential (PET-OMat) chose its cut and starting positions, from which r²SCAN relaxed it, with its middle held. A reconstruction may have been missed.", "The remaining notes are on the crystal's structure and ground state.", "r²SCAN puts Cu's and Ag's filled d levels too high, so such a compound's gap is typically 0.8 to 1.5 eV too narrow, and can close."], "caution": "Some of these results are doubtful; see the notes after them.", "values": {"surface_energy_J_per_m2": 0.86, "ionisation_energy_eV": 6.34, "electron_affinity_eV": 3.83, "ionisation_energy_hse06_eV": 7.13, "electron_affinity_hse06_eV": 3.39, "gap_at_face_eV": 2.51, "tensile_surface_stress_averaged_over_directions_N_per_m": 0.6, "outer_atoms_move_out_from_slab_middle_A": {"O": -0.2}}, "structure": {"cell": {"a": 7.035, "b": 5.896, "c": 9.346}, "sites": [["Ag", "4c", 0.2166, 0.25, 0.062], ["Ca", "4c", 0.4988, 0.25, 0.7651], ["V", "4c", 0.2417, 0.25, 0.3967], ["O", "4c", 0.0316, 0.25, 0.4844], ["O", "4c", 0.4191, 0.25, 0.5207], ["O", "8d", 0.2434, 0.509, 0.79]], "relaxed_in": "r²SCAN", "starting_structure": "a calculated one from the Materials Cloud three-dimensional crystals database, as copied in the data set Massive Atomic Diversity", "slab": {"atoms": 84, "thickness_A": 17.7, "surface_cell": {"a": 7.04, "b": 9.35, "gamma": 90.0}}}, "ground_state": {"method": "r²SCAN", "program": "dft", "energy_above_hull_meV_per_atom": 0, "magnetic_order": "none"}, "notes_on_the_results": {"notes": ["The surface stress isn't converged with thickness: a thinner slab gives 0.9 N/m.", "The cut breaks 12.2 Ca–O (2.36 to 2.37 Å) bonds per nm², besides 6.1 Ag–O (2.97 Å) contacts, for the two new faces together."]}, "run_times": {"this_property": ["The learned potential PET-OMat, first guess at the structure, which DFT may not use (28 atoms): 13 s on 4 vCPUs (AMD EPYC).", "The learned potential PET-OMat, screening and relaxations of candidate slabs, 3 runs (at most 128 atoms): from 4.2 min (1 face) to 24 min (13 faces) on 16 vCPUs (AMD EPYC), summing to 35 min.", "r²SCAN relaxation in a fixed cell, 5 runs (cell with vacuum): from 28 s (56 atoms, 9 k-points, 6 steps) to 58 s (56 atoms, 6 k-points, 16 steps) on 16 vCPUs (AMD EPYC), summing to 3.4 min.", "r²SCAN single point, 6 runs (cell with vacuum): from 14 s (56 atoms, 6 k-points) to 33 s (84 atoms, 12 k-points) on 16 vCPUs (AMD EPYC), summing to 2.2 min.", "r²SCAN single point, 4 runs: from 18 s (28 atoms, 45 k-points) to 49 s (56 atoms, 4 k-points, cell with vacuum) on 4 vCPUs (AMD EPYC), summing to 1.8 min.", "r²SCAN single point with band energies, 2 runs (84 atoms, cell with vacuum): 66 s (9 k-points, bands at 14 k-points) and 79 s (12 k-points, bands at 22 k-points) on 16 vCPUs (AMD EPYC).", "r²SCAN single point with band energies, 2 runs (28 atoms, 24 k-points, bands at 1 k-point): 17 to 19 s each on 4 vCPUs (AMD EPYC).", "HSE06 single point with band energies, 2 runs (28 atoms, 24 k-points): 36 s (bands at 2 k-points) and 37 s (bands at 1 k-point) on 16 vCPUs (AMD EPYC).", "HSE06 single point, 2 runs (56 atoms, cell with vacuum): 71 s (6 k-points) and 75 s (4 k-points) on 16 vCPUs (AMD EPYC).", "Together these used 13 vCPU-hours.", "These runs were for 3 cuts of its faces together."]}}